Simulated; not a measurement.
{"subject": "Diffusion of one Cr adatom on Si(100)-(2×1), with one Cl on each dimer atom", "series": ["Adatoms on Si(100)-(2×1), with one Cl on each dimer atom, in which the adatom changes"], "substrate": "The cell has Cl₈H₁₆Si₅₆ and one adatom, in 10.87 × 10.87 Å at 90°, and is 26.4 Å high. The slab was cut from the bulk crystal, with 7 atomic layers and an H-capped back. The lowest 2 layers and their H are held. Its lattice constants are r²SCAN+rVV10's. The clean slab was relaxed in each semilocal method, also from one random shake, which found nothing lower by over 0.02 eV.", "method": {"r²SCAN+rVV10": "Plane-wave PAW in the DFT code, with a cutoff of 510 eV (the middle of a smooth one), 2 × 2 k-points shifted off Γ, Gaussian smearing of 0.01 eV extrapolated to zero, and a dipole correction. Spin is collinear, with a free moment. Each site and saddle is converged to 0.03 eV/Å on DFT's own forces, and each saddle's DFT curvature along its path is negative or nearly zero, unless a doubt says otherwise. Forces had an SCF tolerance of 1e-6 eV an atom, which is looser than the default. Each energy had the default, and the program's search for lower electronic states.", "rev-vdW-DF2": "Converged in the same way in the same cell, with a cutoff of 510 eV. Its points began at r²SCAN+rVV10's, and it had no search of its own for other sites or paths.", "PBEsol": "Converged in the same way in the same cell, with a cutoff of 510 eV. r²SCAN+rVV10's points didn't give its barriers, so it had a search of its own, from those paths.", "HSE06+D3(BJ)": "Single points on r²SCAN+rVV10's structures, at 510 eV, with the search for lower electronic states. D3 has its published weights, under which its coefficients can jump along a path, so the barriers are HSE06's without it. Only each route's highest saddle was repeated.", "search": "The learned potential PET-OMat-S v1.0.0, corrected to this case's 76 r²SCAN+rVV10 points, proposed the structures. From 14 unlike places it found 6 sites and traced 8 paths between sites. Exchange with the surface's atoms isn't covered. Every energy here is DFT's, but which sites a saddle joins, and the stability of each point in other directions, rest on that corrected potential. Two uncorrected potentials also relaxed starts on and between the surface's caps. DFT tried 4 proposals of theirs, which gave no site under the lowest until then. Its last rounds also let routes stop at minima beneath the surface that lie above the lowest site, and those then count among its sites.", "left_out": "The energies have no zero-point or thermal part, and no spin–orbit coupling. The cell is neutral, and the surface has no defects but those named."}, "known_errors": ["Against 87 measured barriers on flat faces, mostly of metals, r²SCAN+rVV10's median error is 26% (0.08 eV), more often too high than too low, which misses our mark of 20%. Between cases that share an adatom or a substrate and differ by over 0.1 eV, it has the right order in 169 of 186 pairs, with a mean error of 47% of the mean difference. The measurements have errors too, and those of different laboratories sometimes differ severalfold. Only 9 of them aren't on metals (Ge(001), Si(001), TiO2(110), graphene), and there the median error is 31% (0.09 eV), or 26% in PBEsol.", "Against 26 measured adsorption energies of metal atoms, nearly all on metals, r²SCAN+rVV10's median error is 26% (0.53 eV; always guessing the measured median gives 15%), and it binds too strongly in 21. That misses our mark of 10%.", "A harder search from other starts, begun on another potential, was made for 19 random cases of this sort (4 slower ones, on the less symmetric faces above all, had not ended, and may do worse). It changed 1 of 18 barriers by over 0.03 eV (+0.12 eV), and 3 more had a value in only one of the searches. Rearranged structures are only met by chance, and it met one over 0.1 eV below the usual search's lowest in 4 of those cases. In one its lowest site was 0.1 eV (3%) lower.", "Thicker or wider slabs of this sort weren't tried with an adatom."], "meanings": "An adsorption energy is from the clean slab and the free atom, and is negative where the atom binds. A barrier for hopping is the highest saddle on the lowest route that was found from the adatom's lowest site to a copy of it, less that site's energy. A structure counts as rearranged, and not as a site, if an atom of the slab has left its place, or if the adatom lies over 2 Å below where it would touch the slab from above (by covalent radii). The capping Cl isn't counted in that height, so a site may lie between the caps or under them. At a site no such Cl has come off the slab.", "doubts": ["Some of these results are doubtful; see the notes after them."], "energies_eV": {"barrier for hopping, in the easiest direction": {"r²SCAN+rVV10": 0.19, "rev-vdW-DF2": 0.15, "PBEsol": 0.126, "HSE06": 0.246}, "barrier for hopping, in any other direction": {"PBEsol": 0.293}, "adsorption energy": {"r²SCAN+rVV10": -1.944, "rev-vdW-DF2": -1.848, "PBEsol": -2.398, "HSE06+D3(BJ)": -2.023}, "adsorption energy in the rearranged structure": {"r²SCAN+rVV10": -2.265}}, "not_found": ["The barrier for hopping in any other direction isn't given in r²SCAN+rVV10, rev-vdW-DF2 and HSE06, as r²SCAN+rVV10's lowest route runs beneath the surface, and none on the surface was kept to compare it with. That route's top lies 1.28, 0.86 and 1.59 eV above the site."], "agreement_between_methods": ["The barrier for hopping spans 0.120 eV among these 4 methods, or 67% of their mean size.", "The adsorption energy spans 0.550 eV among these 4 methods, or 27% of their mean size.", "They agree on the sign of each energy that more than one of them gives."], "rates_per_second": {"about": "At 25, 100, 250 and 400 °C, for crossing one copy of that saddle from the site that its barrier counts from, by transition-state theory with no tunnelling or recrossing. Every method takes r²SCAN+rVV10's prefactors, which treat the adatom alone, on a held slab, as a quantum harmonic oscillator. The prefactors haven't been checked against measurements, and an error of 0.1 eV in a barrier changes a rate 49-fold at 25 °C and 5.6-fold at 400 °C.", "hopping, in the easiest direction": {"prefactor": "8.5e11, 8.5e11, 8.5e11, 8.5e11 (from vibrations of 2.0, 2.1 and 2.8 THz at the site, and 3.4 and 4.2 THz across the saddle)", "note": "The barrier is under 3 kT from 250 °C in PBEsol, and from 400 °C in rev-vdW-DF2. The motion is then no longer by separate hops, and the rate is only a scale.", "r²SCAN+rVV10": "5.2e8, 2.3e9, 1.3e10, 3.2e10", "rev-vdW-DF2": "2.5e9, 8.0e9, 3.1e10, 6.4e10", "PBEsol": "6.3e9, 1.7e10, 5.2e10, 9.7e10", "HSE06": "5.9e7, 4.0e8, 3.6e9, 1.2e10", "fastest_over_slowest": "1.1e2, 42, 14, 7.9"}, "hopping, in any other direction": {"prefactor": "1.3e11, 1.3e11, 1.4e11, 1.4e11 (from vibrations of 2.0, 2.1 and 2.8 THz at the site, and 8.6 and 9.5 THz across the saddle)", "PBEsol": "1.4e6, 1.5e7, 2.1e8, 9.2e8"}}, "routes_in_r²SCAN+rVV10": {"barrier for hopping, in the easiest direction": "The route runs along the dimer rows. On the corrected potential the route has 2 moves, of 2.3 and 2.3 Å, and advances by (-2.7, -2.7) Å."}, "sites_and_saddles_in_r²SCAN+rVV10": {"lowest site": {"nearest_neighbours_A": "2 Cl at 2.75, 2 Cl at 2.76, 1 Si at 2.82, 1 Si at 2.83, 1 Si at 3.24, 2 Si at 3.37, 2 Si at 3.38", "height_over_the_clean_slab's_outermost_atom_A": -1.21, "most_displaced_atom_of_the_slab": "Cl, by 0.24 Å", "adatom's_Bader_charge_e": 0.93, "adatom's_Hirshfeld_moment_muB": 4.36, "cell's_moment_muB": 5.0, "atoms_around_the_adatom_A": "Cr 0.00 0.00 0.00; Cl -0.04 -2.52 1.10; Cl 0.04 2.52 1.09; Cl 2.53 0.03 1.10; Cl -2.53 -0.03 1.10; Si 1.42 -1.41 -1.99; Si -1.42 1.42 -1.99; Si 0.00 0.00 -3.24; Si 0.50 -3.23 -0.83; Si 3.23 -0.50 -0.83; Si -0.50 3.23 -0.83; Si -3.23 0.51 -0.83"}, "saddle of the hop in the easiest direction": {"energy_over_the_lowest_site_eV": 0.19, "nearest_neighbours_A": "1 Cl at 2.72, 2 Si at 2.73, 3 Si at 2.74, 1 Cl at 2.74", "height_over_the_clean_slab's_outermost_atom_A": -2.15, "most_displaced_atom_of_the_slab": "Cl, by 0.21 Å", "adatom's_Bader_charge_e": 0.87, "adatom's_Hirshfeld_moment_muB": 4.18, "cell's_moment_muB": 5.0, "adatom's_rough_share_of_the_motion_along_the_path": 0.97, "atoms_around_the_adatom_A": "Cr 0.00 0.00 0.00; Cl 1.56 -0.95 2.02; Si -1.03 -1.04 -2.30; Si -2.50 0.37 -1.02; Si 0.38 -2.51 -1.03; Si -1.58 2.23 0.11; Cl -0.96 1.57 2.03; Si 2.24 -1.59 0.11; Si 1.68 1.67 -2.27; Si 0.26 3.11 -1.03; Si 3.12 0.26 -1.03; Si 0.33 0.32 -3.67"}, "saddle of the hop in another direction, whose barrier isn't given": {"energy_over_the_lowest_site_eV": 1.276, "place": "beneath the surface", "nearest_neighbours_A": "2 Si at 2.33, 1 Si at 2.34, 1 Si at 2.37, 1 Si at 2.41, 1 Si at 2.43", "height_over_the_clean_slab's_outermost_atom_A": -6.5, "most_displaced_atom_of_the_slab": "Si, by 0.28 Å", "adatom's_Hirshfeld_moment_muB": 3.11, "cell's_moment_muB": 4.0, "highest_filled_and_lowest_empty_level_at_the_sampled_k_points_from_the_vacuum_eV": {"r²SCAN+rVV10": [-5.11, -4.7], "HSE06+D3(BJ)": [-5.14, -4.57]}, "adatom's_rough_share_of_the_motion_along_the_path": 0.92, "atoms_around_the_adatom_A": "Cr 0.00 0.00 0.00; Si -0.75 0.71 -2.09; Si 0.78 -0.66 2.09; Si -0.78 -2.12 0.63; Si 0.69 2.18 -0.62; Si 2.17 0.75 0.72; Si -2.23 -0.67 -0.71; Si 1.96 -2.01 -2.09; Si 3.37 -0.68 -0.70; Si 0.63 -3.41 -0.72; Si 0.60 -0.65 -3.44; Si -0.65 0.66 3.44; Si -2.07 2.06 2.13; Si -3.48 0.72 0.74; Si -0.73 3.47 0.76"}, "other site 1": {"energy_over_the_lowest_site_eV": 0.147, "nearest_neighbours_A": "4 Si at 2.73, 4 Si at 2.88, 1 Cl at 3.01, 1 Cl at 3.02", "height_over_the_clean_slab's_outermost_atom_A": -2.51, "most_displaced_atom_of_the_slab": "Cl, by 0.17 Å", "adatom's_Bader_charge_e": 0.84, "adatom's_Hirshfeld_moment_muB": 4.12, "cell's_moment_muB": 5.0, "atoms_around_the_adatom_A": "Cr 0.00 0.00 0.00; Si -1.89 1.89 0.52; Si 1.89 -1.89 0.51; Si -1.36 -1.37 -1.93; Si 1.37 1.37 -1.93; Si -2.80 0.05 -0.65; Si -0.05 2.80 -0.65; Si 0.05 -2.80 -0.66; Si 2.81 -0.05 -0.66; Cl 1.27 -1.27 2.41; Cl -1.28 1.28 2.42; Si 0.00 0.00 -3.31"}, "rearranged structure": {"energy_over_the_lowest_site_eV": -0.321, "nearest_neighbours_A": "1 Cl at 2.18, 1 Si at 2.40, 1 Cl at 2.46", "height_over_the_clean_slab's_outermost_atom_A": -0.4, "most_displaced_atom_of_the_slab": "Cl, by 1.97 Å, with its neighbours 1 Cr at 2.18 Å", "adatom's_Bader_charge_e": 1.04, "adatom's_Hirshfeld_moment_muB": 3.71, "cell's_moment_muB": 4.0, "highest_filled_and_lowest_empty_level_at_the_sampled_k_points_from_the_vacuum_eV": {"r²SCAN+rVV10": [-6.23, -5.25]}, "atoms_around_the_adatom_A": "Cr 0.00 0.00 0.00; Cl 0.83 0.18 2.01; Si 0.63 1.84 -1.41; Cl -1.83 -1.58 0.41; Si -0.29 0.06 -2.72; Si -2.19 -0.90 -1.60; Si -1.12 3.50 -1.52; Cl 3.72 -1.39 0.37"}}, "in_the_other_searches": {"PBEsol": {"lowest site": {"nearest_neighbours_A": "2 Si at 2.53, 2 Si at 2.77, 3 Si at 2.80, 1 Si at 2.81, 1 Si at 2.85", "size_of_the_adatom's_moment_muB": 3.74}, "saddle of the easiest hop": {"nearest_neighbours_A": "1 Cl at 2.64, 2 Si at 2.66, 1 Cl at 2.66, 1 Si at 2.68, 1 Si at 2.74, 1 Si at 2.75", "size_of_the_adatom's_moment_muB": 4.0}}}, "clean_surface": {"band_edges_on_a_Γ_centred_2x2_mesh_from_the_vacuum_eV": {"r²SCAN+rVV10": [-6.15, -4.9], "HSE06+D3(BJ)": [-6.49, -4.8]}, "the_same_at_the_k_points_of_the_adatom's_runs,_which_can_miss_the_edges": {"r²SCAN+rVV10": [-6.22, -4.71], "HSE06+D3(BJ)": [-6.55, -4.6]}}, "free_atom": {"moment_muB": {"r²SCAN+rVV10": 6.0, "rev-vdW-DF2": 6.0, "PBEsol": 6.0, "HSE06+D3(BJ)": 6.0}}, "notes_on_the_results": {"doubts": ["The search met a structure in which the atom has gone beneath the surface, or displaced or reacted with its atoms, and which is 0.32 eV lower in r²SCAN+rVV10 and 0.55 eV lower in PBEsol. So any barriers are those of a metastable adatom, and the barrier to that structure, which wasn't calculated, may be lower.", "The saddle of the hop in another direction lies beneath the surface.", "In r²SCAN+rVV10 the lowest site, saddle of the hop in the easiest direction and other site 1 have partly filled or nearly touching levels, so the energy and moment there may depend on the cell and the k-mesh, and no polaron was sought.", "For the saddle of the hop in another direction, the program warned in HSE06+D3(BJ) that D3's coefficients switch near this geometry, which affects the adsorption energy.", "In HSE06+D3(BJ) the lowest site and saddle of the hop in the easiest direction have partly filled or nearly touching levels, so the energy and moment there may depend on the cell and the k-mesh, and no polaron was sought."]}, "run_times": ["r²SCAN+rVV10 relaxation of a clean slab (80 atoms): 61 s on 16 vCPUs (AMD EPYC).", "search for sites and paths on the learned potential PET-OMat-S v1.0.0 (81 atoms): 222 s on 8 vCPUs (AMD EPYC).", "r²SCAN+rVV10 single points that steer the search in the DFT code, 19 runs (81 atoms): 68 to 365 s each on 16 vCPUs (AMD EPYC, AMD EPYC 9755, Intel Xeon, Intel Xeon 6975P-C).", "search for sites and paths on the learned potential PET-OMat-S v1.0.0, corrected to the DFT points so far, 13 runs (81 atoms): 196 to 523 s each on 8 vCPUs (AMD EPYC, Intel Xeon).", "r²SCAN+rVV10 points that settle a minimum, and its search for lower states, in the DFT code, 5 runs (81 atoms): 342 to 842 s each on 16 vCPUs (AMD EPYC, Intel Xeon).", "r²SCAN+rVV10 points that settle a saddle, and its search for lower states, in the DFT code, 8 runs (81 atoms): 133 to 1,716 s each on 16 vCPUs (AMD EPYC, Intel Xeon).", "search for sites between the caps, on the learned potential PET-OMat-S v1.0.0 (81 atoms): 59 s on 16 vCPUs (AMD EPYC).", "search for sites between the caps, on the learned potential PET-MAD-S v1.6.0 (81 atoms): 90 s on 16 vCPUs (AMD EPYC).", "r²SCAN+rVV10 single point of a clean slab, with the search for lower states, in the DFT code (80 atoms): 48 s on 16 vCPUs (AMD EPYC).", "r²SCAN+rVV10 states of a free atom in the DFT code (1 atoms): 31 s on 8 vCPUs (AMD EPYC).", "r²SCAN+rVV10 single point of a clean slab, for its band edges, in the DFT code (80 atoms): 9 s on one H200.", "r²SCAN+rVV10 single points for the adatom's vibrations in the DFT code, 3 runs (81 atoms): 236 to 664 s each on 16 vCPUs (Intel Xeon).", "rev-vdW-DF2 relaxation of a clean slab, 2 runs (80 atoms): 29 to 65 s each on 16 vCPUs (AMD EPYC).", "rev-vdW-DF2 single point of a clean slab, with the search for lower states, in the DFT code (80 atoms): 61 s on 16 vCPUs (AMD EPYC).", "rev-vdW-DF2 states of a free atom in the DFT code (1 atoms): 26 s on 8 vCPUs (AMD EPYC).", "rev-vdW-DF2 points that settle a minimum, and its search for lower states, in the DFT code, 2 runs (81 atoms): 112 to 601 s each on 16 vCPUs (AMD EPYC, Intel Xeon).", "rev-vdW-DF2 points that settle a saddle, and its search for lower states, in the DFT code, 2 runs (81 atoms): 149 to 453 s each on 16 vCPUs (AMD EPYC, Intel Xeon).", "PBEsol relaxation of a clean slab, 2 runs (80 atoms): 17 to 48 s each on 16 vCPUs (AMD EPYC).", "PBEsol single point of a clean slab, with the search for lower states, in the DFT code (80 atoms): 51 s on 16 vCPUs (AMD EPYC).", "PBEsol states of a free atom in the DFT code (1 atoms): 13 s on 8 vCPUs (AMD EPYC).", "PBEsol points that settle a minimum, and its search for lower states, in the DFT code, 4 runs (81 atoms): 160 to 238 s each on 16 vCPUs (Intel Xeon).", "PBEsol points that settle a saddle, and its search for lower states, in the DFT code, 5 runs (81 atoms): 167 to 391 s each on 16 vCPUs (Intel Xeon).", "PBEsol single points that steer the search in the DFT code, 7 runs (81 atoms): 65 to 188 s each on 16 vCPUs (AMD EPYC, Intel Xeon).", "HSE06+D3(BJ) single point of a clean slab, with the search for lower states, in the DFT code (80 atoms): 27 s on one H200.", "HSE06+D3(BJ) states of a free atom in the DFT code (1 atoms): 27 s on 8 vCPUs (AMD EPYC).", "HSE06+D3(BJ) single point of a clean slab, for its band edges, in the DFT code (80 atoms): 8 s on one H200.", "HSE06+D3(BJ) single points, with the search for lower states, in the DFT code (81 atoms): 81 s on one H100."]}